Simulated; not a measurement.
{"formula": "V4O5F7", "space_group": "P1", "property": "electric field gradients and quadrupole couplings", "method": {"name": "r²SCAN+U (U = 1 eV on V)", "program": "dft", "known_error": "In our tests on 74 crystals, none a known magnet or with a U, 83 quadrupole couplings lay typically 10% from the measured ones, but small ones can be far off, and in four salts with nearly degenerate d orbitals Fe's Mössbauer splittings were mostly 1.6 to 3 times too large."}, "notes": ["The gradients are for atoms at rest. Vzz is the tensor's principal value of largest size. A coupling is the size of eQVzz/h, for the isotope's tabulated quadrupole moment Q (Stone, IAEA, INDC(NDS)-0833, 2021). A site's number counts its element's sites in the structure's order.", "The gradients are those of the magnetic state, whose order, uneven filling of the orbitals or slight distortion can give a site a gradient or an asymmetry that the structure's symmetry forbids. Where it makes a site's atoms differ, the largest is given. An NQR line leaves out the hyperfine field of that order, which would split it.", "The remaining notes are on the crystal's structure and ground state.", "In our tests on five chlorides and bromides, the gap in r²SCAN with a U was up to 1.5 eV too narrow. We have tested no fluoride, whose gap may be several eV too narrow.", "r²SCAN+U can choose the wrong magnetic order, or give one to a crystal that really has none.", "A U can give moments to a compound with one d electron that really has none, as it does the metal SrVO₃, and VO₂, whose ions really pair."], "caution": "Some of these results are doubtful; see the notes after them.", "structure": {"cell": {"a": 5.134, "b": 5.245, "c": 8.846, "alpha": 74.25, "beta": 89.66, "gamma": 60.5}, "sites": [["V", "1a", 0, 0, 0], ["V", "1a", 0.2282, 0.5279, 0.7519], ["V", "1a", 0.4728, 0.9776, 0.4967], ["V", "1a", 0.7546, 0.4784, 0.2655], ["O", "1a", 0.114, 0.2544, 0.3448], ["O", "1a", 0.1276, 0.2231, 0.9213], ["O", "1a", 0.1779, 0.7164, 0.8826], ["O", "1a", 0.3084, 0.7283, 0.6], ["O", "1a", 0.6545, 0.7648, 0.382], ["F", "1a", 0.2604, 0.2341, 0.6365], ["F", "1a", 0.3022, 0.728, 0.1813], ["F", "1a", 0.6243, 0.2568, 0.4342], ["F", "1a", 0.634, 0.218, 0.8379], ["F", "1a", 0.7499, 0.2347, 0.1354], ["F", "1a", 0.7907, 0.7448, 0.0862], ["F", "1a", 0.8054, 0.7314, 0.6788]], "relaxed_in": "r²SCAN+U (U = 1 eV on V)", "starting_structure": "a calculated one from the Materials Project"}, "values": {"sites": {"V1": {"Vzz_1e21_V_per_m2": -2.55, "asymmetry": 0.16, "Vzz_axis": "at 83° to its shortest bond (to O)", "isotope": "51V", "quadrupole_coupling_size_MHz": 3.21, "highest_NQR_line_MHz": 0.685}, "V2": {"Vzz_1e21_V_per_m2": 6.13, "asymmetry": 0.91, "Vzz_axis": "at 87° to its shortest bond (to O)", "isotope": "51V", "quadrupole_coupling_size_MHz": 7.71, "highest_NQR_line_MHz": 1.5}, "V3": {"Vzz_1e21_V_per_m2": -1.54, "asymmetry": 0.82, "Vzz_axis": "at 90° to its shortest bond (to O)", "isotope": "51V", "quadrupole_coupling_size_MHz": 1.93, "highest_NQR_line_MHz": 0.384}, "V4": {"Vzz_1e21_V_per_m2": 2.86, "asymmetry": 0.34, "Vzz_axis": "towards a neighbouring O", "isotope": "51V", "quadrupole_coupling_size_MHz": 3.59, "highest_NQR_line_MHz": 0.761}, "O1": {"Vzz_1e21_V_per_m2": 1.32, "asymmetry": 0.69, "isotope": "17O", "quadrupole_coupling_size_MHz": 0.82, "highest_NQR_line_MHz": 0.228}, "O2": {"Vzz_1e21_V_per_m2": -0.52, "asymmetry": 0.21, "isotope": "17O", "quadrupole_coupling_size_MHz": 0.324, "highest_NQR_line_MHz": 0.097}, "O3": {"Vzz_1e21_V_per_m2": -4.33, "asymmetry": 0.21, "isotope": "17O", "quadrupole_coupling_size_MHz": 2.68, "highest_NQR_line_MHz": 0.797}, "O4": {"Vzz_1e21_V_per_m2": -4.52, "asymmetry": 0.12, "isotope": "17O", "quadrupole_coupling_size_MHz": 2.8, "highest_NQR_line_MHz": 0.837}, "O5": {"Vzz_1e21_V_per_m2": 1.07, "asymmetry": 0.65, "isotope": "17O", "quadrupole_coupling_size_MHz": 0.665, "highest_NQR_line_MHz": 0.187}, "F1": {"Vzz_1e21_V_per_m2": 10.1, "asymmetry": 0.16}, "F2": {"Vzz_1e21_V_per_m2": 10.7, "asymmetry": 0.21}, "F3": {"Vzz_1e21_V_per_m2": 12.0, "asymmetry": 0.15}, "F4": {"Vzz_1e21_V_per_m2": 13.2, "asymmetry": 0.04}, "F5": {"Vzz_1e21_V_per_m2": 11.0, "asymmetry": 0.26}, "F6": {"Vzz_1e21_V_per_m2": 10.6, "asymmetry": 0.25}, "F7": {"Vzz_1e21_V_per_m2": 12.8, "asymmetry": 0.15}}}, "ground_state": {"method": "r²SCAN+U", "program": "dft", "energy_above_hull_meV_per_atom": 3, "magnetic_order": "ferromagnetic", "kind_of_order_is_decided_in_this_method": false}, "notes_on_the_results": {"notes": ["By Löwdin's projections, V1's d orbitals hold 3.11 electrons, and dxy + dx²−y² − (dxz + dyz)/2 − dz² is −0.17, with z along the axis of Vzz; V2's d orbitals hold 3.10 electrons, and dxy + dx²−y² − (dxz + dyz)/2 − dz² is +0.18, with z along the axis of Vzz; V4's d orbitals hold 3.08 electrons, and dxy + dx²−y² − (dxz + dyz)/2 − dz² is +0.36, with z along the axis of Vzz. These counts move charge from anions to cations, so they compare only between sites with like neighbours, and to about 0.03 electron. A positive imbalance makes Vzz more positive, but uneven p orbitals, which aren't counted, often outweigh it.", "Where the asymmetry is near 1, Vzz's sign and axis say little.", "The remaining notes are on the crystal's structure and ground state.", "The magnetic order is undecided, since the lowest states are too close to rank with confidence.", "The gap depends on the order: in r²SCAN+U and on the same k-points, another state, with opposed spins and no net moment, has a gap that is 0.10 eV wider.", "The electrons with a U may settle in several states, and this is the lowest that a search found in this cell."]}, "run_times": {"this_property": ["r²SCAN+U single point with electric field gradients (16 atoms, 224 k-points, spin-polarised): 57 s on 16 vCPUs (AMD EPYC).", "r²SCAN+U single point (16 atoms, 224 k-points, spin-polarised): 76 s on 16 vCPUs (AMD EPYC).", "Together these used 35 vCPU-minutes."]}}